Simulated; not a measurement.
{"formula": "TaWRh6", "space_group": "P4/mmm", "property": "electric field gradients and quadrupole couplings", "method": {"name": "r²SCAN", "program": "dft", "known_error": "In our tests on 74 crystals, 83 quadrupole couplings of various elements lay typically 10% from the measured ones, and within 25% four times in five, though small ones can be far off."}, "notes": ["The gradients are for atoms at rest. Vzz is the tensor's principal value of largest size. A coupling is the size of eQVzz/h, for the isotope's tabulated quadrupole moment Q (Stone, IAEA, INDC(NDS)-0833, 2021). A site's number counts its element's sites in the structure's order.", "Spin–orbit coupling is left out, which can move the gradients at and beside Ta and W. In our tests it moved some heavy elements' by next to nothing, and Bi's in Bi₂Se₃ by over half.", "We haven't compared a gradient at W with measurement, so the known error doesn't cover it."], "caution": "Some of these results are doubtful; see the notes after them.", "structure": {"cell": {"a": 5.443, "c": 3.848}, "sites": [["Ta", "1a", 0, 0, 0], ["W", "1c", 0.5, 0.5, 0], ["Rh", "2f", 0, 0.5, 0], ["Rh", "4k", 0.2536, 0.2536, 0.5]], "relaxed_in": "r²SCAN", "starting_structure": "a calculated one from the Alexandria database"}, "values": {"sites": {"Ta": {"Vzz_1e21_V_per_m2": -1.02, "asymmetry": 0.0, "Vzz_axis": "along c", "isotope": "181Ta", "quadrupole_coupling_size_MHz": 78.5, "highest_NQR_line_MHz": 16.8}, "W": {"Vzz_1e21_V_per_m2": 1.55, "asymmetry": 0.0}, "Rh1": {"Vzz_1e21_V_per_m2": -2.68, "asymmetry": 0.5}, "Rh2": {"Vzz_1e21_V_per_m2": -2.77, "asymmetry": 0.07}}}, "ground_state": {"method": "r²SCAN", "program": "dft", "energy_above_hull_meV_per_atom": 16, "magnetic_order": "none"}, "notes_on_the_results": {"notes": ["By Löwdin's projections, Ta's d orbitals hold 3.81 electrons, and dxy + dx²−y² − (dxz + dyz)/2 − dz² is −0.01, with z along the axis of Vzz. These counts move charge from anions to cations, so they compare only between sites with like neighbours, and to about 0.03 electron. A positive imbalance makes Vzz more positive, but uneven p orbitals, which aren't counted, often outweigh it.", "At W, Rh1 and Rh2, a coarser mesh of k-points may change the gradient by up to a quarter, or by 0.04 × 10²¹ V/m² where it is small."]}, "run_times": {"this_property": ["r²SCAN single point with electric field gradients (8 atoms, 3,388 k-points): 16 s on 16 vCPUs (AMD EPYC).", "r²SCAN single point with electric field gradients (8 atoms, 1,620 k-points): 27 s on 4 vCPUs (AMD EPYC).", "r²SCAN single point (8 atoms, 784 k-points): 25 s on 4 vCPUs (AMD EPYC).", "Together these used 7.7 vCPU-minutes."]}}